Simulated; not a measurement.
{"formula": "Sr3CaIr2O9", "space_group": "P2_1/c", "property": "lattice thermal conductivity", "of": {"temperature_K": 300}, "method": {"name": "the phonons' Boltzmann equation with three-phonon, four-phonon and isotope scattering but none by electrons or spins, and wave-like tunnelling between branches, on forces from r²SCAN", "program": "The DFT code, phono3py 4.13 and FourPhonon 1.3, with our own scripts for the force constants", "known_error": "In our test on six metals, against the lattice's part in published calculations that have the electrons' scattering, three came within 15% and three were about 2 to 4 times too high, and four carbides and nitrides that we checked for their high values were 4 to 9 times too high."}, "notes": ["The conductivity is a mean over directions, for the perfect lattice as it is at 0 K, whether or not that survives to this temperature.", "The force constants were fitted to the forces in 70 randomly displaced supercells, without the long-range forces of Born charges, which need a gap.", "The forces are those of the ferromagnetic state that was calculated, at 0 K. Heat that the spins carry is left out, and so is their scattering of phonons. That scattering would lower the lattice's part, above all where the spins are disordered.", "In r²SCAN the crystal has no gap, or one of under 0.1 eV. Heat that electrons carry, which is most of a good metal's, is left out, and so is their scattering of phonons. In our test, InAs, InSb and black phosphorus, whose calculated gaps are under 0.1 eV, came within 13% of their measured conductivities. Cu, TiC and θ-TaN came within 15% of the lattice's part in published calculations that have that scattering, but W was 4 times as high. Al was about 2 to 3.5 times as high as published even without it. TiN, HfN, TaC and NbC, which were checked for their high values, were 4 to 9 times as high as published lattice parts.", "The strongest bonds set the cubic forces' share, which says little of a loosely held atom.", "The carriers' medians are weighted by the heat that each mode carries, and that of the free path needn't be the product of the other two. These medians follow whichever modes still carry the heat, so more scattering can raise them.", "Branches are counted from the lowest at each wavevector.", "The phonons' mesh has 63 wavevectors, and a listed mode's share of the heat is that of all its equivalent wavevectors together. The modes nearest Γ also stand for the longer waves that the mesh misses, so their shares, and those of the lowest frequencies, depend on the mesh.", "Tunnelling between branches is in the conductivity, and is left out of the shares of the heat and of the medians.", "An element's sites are numbered in the order in which the structure lists them.", "The heat capacity and the diffusivity too are the vibrations' alone.", "The supercells' electrons are smeared by 0.2 eV, which weakens any anomaly that comes from the Fermi surface.", "Wavevectors q are in the reciprocal axes of the conventional cell.", "The values leave out spin–orbit coupling.", "The remaining notes are on the crystal's structure and ground state.", "Without a U, r²SCAN can turn an insulating oxide or halide with moments into a metal.", "The magnetic orders were compared without spin–orbit coupling, which is strong on Ir, and can change which is lowest.", "r²SCAN can give a metal moments that are too large, or that the real one lacks, and can choose the wrong order."], "caution": "Some of these results are doubtful; see the notes after them.", "values": {"conductivity_W_per_m_K": 2.8, "conductivity_by_axis_W_per_m_K": null, "isotopically_pure_conductivity_W_per_m_K": 2.8, "conductivity_in_100_nm_grains_W_per_m_K": 2.0, "frequency_below_which_heat_is_carried_in_100_nm_grains_cm-1": {"50%": 54, "90%": 124}, "percent_of_heat_by_the_lowest_three_branches_in_100_nm_grains": 56, "lattice_thermal_diffusivity_mm2_per_s": 1.1, "isochoric_heat_capacity_MJ_per_m3_K": 2.55, "heat_carriers": {"median_free_path_nm": 34, "median_speed_km_per_s": 2.9, "median_lifetime_ps": 11, "percent_of_heat_capacity_that_carries_half_the_heat": 0.43}, "frequency_below_which_heat_is_carried_cm-1": {"50%": 47, "90%": 87}, "percent_of_heat_by_frequency_cm-1": {"0 to 40": 29, "40 to 60": 33, "60 to 80": 27, "80 to 100": 3, "100 to 120": 2, "120 to 140": 2, "140 to 160": 1, "over 160": 4}, "percent_of_heat_by_branch": {"1": 24, "2": 22, "3": 17, "4": 10, "5": 7, "6": 2, "7 to 180": 20}, "modes_that_carry_the_most_heat": [{"branch": 3, "at": "q = (1/3, 0, 0)", "equivalent_wavevectors": 2, "frequency_cm-1": 43, "speed_km_per_s": 4.9, "lifetime_ps": 21, "percent_of_heat": 5.8}, {"branch": 3, "at": "q = (0, 1/7, 0)", "equivalent_wavevectors": 2, "frequency_cm-1": 45, "speed_km_per_s": 4.9, "lifetime_ps": 21, "percent_of_heat": 5.6}, {"branch": 4, "at": "q = (0, 0, 1/3)", "equivalent_wavevectors": 2, "frequency_cm-1": 64, "speed_km_per_s": 4.8, "lifetime_ps": 13, "percent_of_heat": 5.4}, {"branch": 5, "at": "q = (1/3, 1/7, 0)", "equivalent_wavevectors": 4, "frequency_cm-1": 64, "speed_km_per_s": 4.6, "lifetime_ps": 11, "percent_of_heat": 4.6}, {"branch": 1, "at": "q = (1/3, 1/7, 0)", "equivalent_wavevectors": 4, "frequency_cm-1": 29, "speed_km_per_s": 2.6, "lifetime_ps": 23, "percent_of_heat": 3.2}, {"branch": 2, "at": "q = (1/3, 0, 0)", "equivalent_wavevectors": 2, "frequency_cm-1": 26, "speed_km_per_s": 3.2, "lifetime_ps": 26, "percent_of_heat": 3.1}, {"branch": 9, "at": "q = (0, 1/7, 1/3)", "equivalent_wavevectors": 4, "frequency_cm-1": 77, "speed_km_per_s": 4.0, "lifetime_ps": 7.0, "percent_of_heat": 2.9}, {"branch": 2, "at": "q = (0, 1/7, 0)", "equivalent_wavevectors": 2, "frequency_cm-1": 29, "speed_km_per_s": 3.3, "lifetime_ps": 24, "percent_of_heat": 2.9}], "heat_capacity_weighted_anharmonic_linewidth_percent_of_frequency": 2.5, "cubic_forces_at_classical_thermal_displacements_percent_of_harmonic": 15, "four_phonon_percent_of_heat_carrying_phonons_scattering": 8, "tunnelling_percent_of_conductivity": 16}, "structure": {"cell": {"a": 13.998, "b": 5.72, "c": 9.877, "beta": 89.95}, "sites": [["Sr", "4e", 0.0789, 0.034, 0.6686], ["Sr", "4e", 0.2521, 0.5342, 0.496], ["Sr", "4e", 0.4168, 0.0318, 0.3339], ["Ca", "2a", 0, 0, 0], ["Ca", "2b", 0.5, 0, 0], ["Ir", "4e", 0.1717, 0.5013, 0.8315], ["Ir", "4e", 0.3276, 0.0024, 0.665], ["O", "4e", 0.0712, 0.1971, 0.3986], ["O", "4e", 0.0947, 0.7308, 0.3744], ["O", "4e", 0.1147, 0.0125, 0.1559], ["O", "4e", 0.2255, 0.512, 0.0221], ["O", "4e", 0.2497, 0.2158, 0.7852], ["O", "4e", 0.2749, 0.7148, 0.7605], ["O", "4e", 0.3832, 0.2321, 0.0774], ["O", "4e", 0.4056, 0.6983, 0.0548], ["O", "4e", 0.4272, 0.0117, 0.799]], "relaxed_in": "r²SCAN", "starting_structure": "a measured one from the Crystallography Open Database"}, "ground_state": {"method": "r²SCAN", "program": "dft", "energy_above_hull_meV_per_atom": 6, "magnetic_order": "ferromagnetic", "kind_of_order_is_decided_in_this_method": false}, "notes_on_the_results": {"notes": ["The values by direction aren't settled, since the mesh of phonons is too coarse for them.", "The conductivity would be 7% higher without four-phonon scattering, and unchanged in the relaxation-time approximation.", "Our own correction for the longest sound waves, which phono3py's mesh samples poorly, gives 20% of the conductivity.", "The grains' walls are taken to scatter every phonon. The conductivity in grains includes 0.46 W/(m K) of tunnelling, which was calculated again with the walls' scattering added to the modes' widths.", "Tunnelling isn't calculated again for the mean values without four-phonon scattering and with one isotope of each element, but is held at 0.45 W/(m K).", "By the fitted force constants, the lowest optical mode at Γ is 63 cm⁻¹, moving the atoms mostly along c, with 46% of its kinetic energy on Ir (26% on Ir1 and 19% on Ir2), 39% on Sr (25% on Sr2) and 16% on O; and the lowest mode of the waves that double the cell, at q = (1/2, 0, 0), is 35 cm⁻¹, moving the atoms mostly along c, with 42% of its kinetic energy on Ir (31% on Ir2 and 12% on Ir1), 35% on Sr (21% on Sr3 and 12% on Sr2) and 18% on O. Under 40 cm⁻¹ the fit can be off by tens of cm⁻¹, and can hide a weak instability. A mode can be low because its atoms are heavy, so these shares needn't show which atom is held most loosely.", "A separate calculation of its harmonic spectrum, by frozen waves, found no imaginary mode at its own wavevectors.", "The remaining notes are on the crystal's structure and ground state.", "The magnetic order is undecided, since the lowest states are too close to rank with confidence.", "By the formula's charges, its Ir has four 5d electrons, and in an octahedron spin–orbit coupling usually leaves such an ion with no moment (J = 0). So the real crystal may well have no moments on Ir, and no order of them. In our tests K₂OsBr₆ and Ba₂YIrO₆ kept their moments even with the coupling, though both are really non-magnetic (Warzanowski et al., doi:10.1103/PhysRevB.108.125120, 2023; and Hammerath et al., arXiv:1707.06027, 2017)."]}, "run_times": {"this_property": ["Drawing of randomly displaced supercells: 9 s on 4 vCPUs (Intel Xeon).", "r²SCAN single point, 59 runs (spin-polarised): from 2.2 min (180 atoms, 10 k-points) to 28 min (240 atoms, 12 k-points) on 16 vCPUs, summing to 8.9 h.", "r²SCAN single point, 15 runs (spin-polarised): from 3.3 min (180 atoms, 3×3×3 k-mesh) to 13 min (300 atoms, 12 k-points) on 32 vCPUs, summing to 1.9 h.", "phono3py and FourPhonon, phonon Boltzmann transport with three-phonon scattering and randomly sampled four-phonon processes, after a fit of force constants to given forces (60 atoms, 63 three-phonon q-points): 31 min on 32 vCPUs (Intel Xeon).", "Together these used 220 vCPU-hours."]}}